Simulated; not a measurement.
{"material": "amorphous SiO₂/largely crystalline HfO₂ with an oxide layer of 75% Tb and 25% Sc", "family": "dipole layers between amorphous silica and largely crystalline hafnia", "design": {"dopant": "Sc", "codopant": "Tb", "share": 75}, "added_cations_1e14_per_cm2": {"Sc": 1.81, "Tb": 5.44}, "method": "Learned potentials made this structure. NEP89 quenched the two films, and PET-MAD relaxed them, and then, with every mass set to 25 u, melted the middle of the stack at 5000 K, held it at 3200 K for 4.5 ps, cooled it to 1400 K in 9 ps and then to 100 K, and relaxed it. r²SCAN in our DFT code at 500 eV (PAW, Γ point, dipole correction) then relaxed it for up to 12 steps, towards 0.12 eV/Å. Atoms tagged 0 stayed where the potentials put them, and those tagged 2 moved as one body. The undoped stacks' and crystalline oxides' values were calculated beforehand in our DFT code, with the same PAW files. A threshold shift is the vacuum step of a blank, which is the same stack with a layer of HfO₂, less this stack's. The learned potential is poor for open 4f shells, so it melted Y in place of Tb, and only the DFT relaxation tells the two apart. There Tb is trivalent, with its 4f electrons held in the core, so their levels are left out of the gap.", "check_against_measurements": "This method missed its check: for six elements, differences between mean shifts were 0.32 V off, where 0.25 was allowed and predicting no change gives 0.44. That supports a large change's direction, and not its size. The other quantities are unchecked. Measured with Sc alone, in other stacks: −0.05 V for a whole film of its oxide, with fixed charge taken out (Adachi et al., ECS Transactions 11(4), 157, 2007). No measured shift was compared for Tb.", "limits": "There is no silicon channel, gate metal or fixed charge, and the layer was put at the interface by hand. The potentials have no explicit long-range electrostatics. PET-MAD's energies favour large dipoles more than r²SCAN's do, so it probably exaggerates differences between layers. The slab's free faces can set its gap. The melt's height is fixed by an assumed volume for each oxide, which the added thickness mostly repeats.", "note": "This is one small glass. Its step scatters from glass to glass by 0.6 to 1.2 V, depending on the layer, so only the mean of many is a prediction. A state's shares are as our DFT code divides it among the atoms, and another division would give other shares.", "caution": "Some of these results are doubtful; see the notes after them.", "zero_of_the_shifts": "The blank only adds HfO₂ to HfO₂, which should shift nothing, yet its vacuum step lies 0.26 ± 0.05 V from that of the stack with no layer, for an unknown cause. So the zero of these shifts is unsure by about that much, and those from the blank were mostly more negative than the measured ones. This layer's mean shift is negative from the blank and positive from the stack with no layer, so the calculation doesn't show which way it moves a threshold.", "threshold_shift_of_all_cells_V": {"mean": -0.254, "standard_error": 0.078, "cells": 127, "mean_from_the_stack_with_no_layer": 0.014}, "r2SCAN": {"vacuum_step_hafnia_less_silica_eV": -0.454, "slab_gap_eV": 3.919, "highest_filled_state_shares": {"O": 0.95, "Si": 0.0, "Hf": 0.05, "Tb": 0.0, "Sc": 0.0}, "lowest_empty_state_shares": {"O": 0.32, "Si": 0.01, "Hf": 0.07, "Tb": 0.15, "Sc": 0.45}, "threshold_shift_V": -0.964, "largest_force_left_eV_per_angstrom": 0.106, "dopants": {"Sc": {"effective_coordination_number": 5.13, "oxygen_bond_angstrom": 2.105, "share_of_its_oxygens_on_Si": 0.36, "share_of_its_oxygens_on_Hf": 0.55}, "Tb": {"effective_coordination_number": 5.27, "oxygen_bond_angstrom": 2.272, "share_of_its_oxygens_on_Si": 0.48, "share_of_its_oxygens_on_Hf": 0.48}}, "Si_O_Si_bridges": 43, "oxygens_on_one_Si": 10, "O_O_bonds": 0}, "structure_from_the_learned_potentials": {"cell_angstrom": [10.5, 10.5, 29.0], "elements": "O O O O O O Si O O O O O Si Si O O Si O O Si O O Si Si O O O Si O Si Si O O O O O Si O O O Si O O Si Si Si O Si Si Si Si Si O O Si Si O O O O O Si O O Si O O O O O O O Hf O Hf Hf O Hf Hf Hf O Hf O O O O O O O Hf Hf O Hf Hf O O O O Hf O O O Hf O O O O Hf O O O O O Hf O O O Hf Hf Hf O Hf O O O Hf Hf O O O O O O O O O O Hf Hf O O O Hf O O Tb O O O Tb Tb O O O O O Tb O Sc O Sc Tb Tb O", "tags": "11011101000011110100001111110101011001101010001011111001111110011000000121112121222212212121211121221121211211122111211112222122112212222121112211111111111111111111", "positions_angstrom": [[8.83, 4.35, 10.699], [2.498, 7.985, 14.711], [5.738, 10.232, 6.331], [5.041, 3.76, 14.198], [2.44, 5.598, 13.224], [4.486, 0.575, 10.677], [6.43, 6.566, 7.56], [9.848, 6.542, 11.699], [1.25, 0.537, 7.445], [0.655, 1.933, 5.324], [3.642, 8.702, 6.77], [6.142, 5.999, 9.081], [5.047, 3.109, 12.733], [4.9, 6.513, 10.07], [10.051, 1.345, 9.125], [4.868, 9.362, 12.739], [0.728, 7.141, 7.961], [2.236, 1.737, 9.534], [9.621, 7.134, 5.414], [8.644, 1.46, 8.299], [10.139, 5.967, 7.718], [3.02, 0.403, 5.652], [2.68, 4.776, 11.758], [8.02, 1.047, 12.799], [6.898, 7.744, 13.673], [8.65, 2.056, 11.721], [0.317, 9.33, 11.532], [10.03, 4.957, 11.657], [0.461, 9.756, 5.219], [5.565, 7.873, 12.766], [0.999, 1.764, 8.481], [3.766, 5.564, 10.785], [2.16, 6.698, 7.308], [0.991, 7.509, 9.553], [6.306, 3.296, 11.608], [4.944, 6.432, 6.845], [1.363, 0.512, 5.828], [7.69, 2.427, 9.288], [1.451, 0.635, 13.355], [7.773, 0.113, 8.073], [3.279, 0.461, 9.611], [8.379, 9.39, 5.902], [9.66, 6.421, 14.77], [7.14, 9.61, 6.959], [4.124, 10.233, 6.709], [3.674, 7.267, 7.48], [4.804, 1.469, 13.041], [10.28, 2.947, 6.309], [1.498, 8.541, 10.704], [0.328, 10.09, 13.03], [2.821, 7.215, 13.336], [7.805, 3.072, 10.795], [1.128, 4.568, 11.25], [0.056, 8.493, 7.365], [9.87, 8.713, 5.912], [5.271, 0.268, 12.043], [6.876, 0.206, 11.939], [2.371, 7.843, 11.914], [3.554, 3.451, 12.073], [0.205, 8.829, 14.046], [9.197, 10.45, 13.078], [9.252, 5.818, 6.362], [8.962, 2.128, 6.847], [5.697, 7.346, 11.231], [9.238, 4.842, 14.629], [9.746, 4.379, 5.718], [3.961, 7.389, 9.075], [6.796, 8.162, 7.623], [7.65, 5.815, 6.767], [4.055, 0.388, 8.202], [0.745, 3.134, 7.624], [2.418, 9.653, 9.98], [5.232, 6.58, 22.251], [10.398, 6.887, 18.124], [5.133, 0.258, 18.185], [8.769, 5.447, 18.649], [5.231, 2.696, 23.724], [6.876, 8.2, 19.585], [3.481, 3.992, 23.354], [1.71, 0.307, 18.339], [1.732, 2.696, 23.727], [6.983, 9.243, 23.352], [10.482, 0.213, 21.966], [6.981, 2.742, 21.77], [3.59, 6.906, 18.232], [5.234, 7.948, 23.722], [5.231, 10.388, 23.776], [1.726, 1.549, 20.129], [3.48, 2.741, 21.769], [1.716, 5.575, 18.368], [3.482, 9.242, 23.352], [7.409, 1.764, 14.065], [6.979, 3.992, 23.354], [0.011, 2.915, 19.686], [6.798, 1.46, 17.853], [5.304, 4.051, 19.687], [3.482, 0.214, 21.962], [7.233, 4.135, 17.907], [8.73, 6.578, 22.252], [10.485, 7.992, 21.766], [1.627, 9.366, 19.869], [8.77, 1.638, 20.065], [10.482, 9.24, 23.353], [1.871, 4.065, 19.778], [3.483, 5.464, 21.965], [3.585, 4.385, 17.783], [5.288, 1.541, 20.042], [1.731, 6.578, 22.25], [0.38, 1.842, 18.018], [9.663, 3.628, 15.609], [5.272, 6.366, 16.259], [8.732, 7.947, 23.723], [8.731, 10.389, 23.781], [7.063, 2.738, 19.582], [1.614, 0.32, 16.24], [0.034, 9.465, 17.833], [10.482, 2.74, 21.772], [8.508, 9.994, 17.39], [10.39, 8.277, 19.622], [3.549, 2.934, 19.593], [10.464, 4.42, 18.217], [5.233, 1.329, 22.251], [3.483, 7.991, 21.767], [1.731, 5.138, 23.777], [5.231, 5.138, 23.779], [5.266, 5.578, 18.348], [1.731, 1.328, 22.254], [8.733, 2.697, 23.727], [5.161, 9.362, 19.807], [8.694, 4.108, 20.057], [8.728, 5.138, 23.78], [6.98, 5.464, 21.964], [1.699, 6.83, 20.057], [6.985, 7.993, 21.766], [1.731, 7.946, 23.721], [6.984, 0.216, 21.964], [1.732, 10.387, 23.779], [3.389, 8.256, 19.723], [10.48, 3.992, 23.356], [2.208, 2.858, 15.379], [5.316, 6.773, 20.061], [8.718, 6.859, 20.144], [8.734, 1.329, 22.255], [10.479, 5.464, 21.966], [7.132, 6.7, 18.063], [3.341, 4.64, 15.474], [1.822, 6.047, 16.385], [3.462, 1.532, 18.14], [6.56, 9.253, 17.745], [3.13, 0.974, 14.843], [9.046, 7.89, 13.054], [4.66, 10.38, 16.083], [4.438, 7.004, 13.508], [8.588, 9.311, 19.418], [7.652, 4.992, 15.07], [9.69, 4.366, 13.145], [0.391, 7.842, 16.024], [9.015, 1.035, 16.248], [7.202, 6.846, 15.798], [3.323, 9.434, 18.028], [0.383, 1.998, 16.056], [4.037, 8.249, 16.313], [7.542, 2.704, 15.984], [8.568, 8.428, 16.133]]}, "structure_after_r2SCAN": {"cell_angstrom": [10.5, 10.5, 29.0], "elements": "O O O O O O Si O O O O O Si Si O O Si O O Si O O Si Si O O O Si O Si Si O O O O O Si O O O Si O O Si Si Si O Si Si Si Si Si O O Si Si O O O O O Si O O Si O O O O O O O Hf O Hf Hf O Hf Hf Hf O Hf O O O O O O O Hf Hf O Hf Hf O O O O Hf O O O Hf O O O O Hf O O O O O Hf O O O Hf Hf Hf O Hf O O O Hf Hf O O O O O O O O O O Hf Hf O O O Hf O O Tb O O O Tb Tb O O O O O Tb O Sc O Sc Tb Tb O", "tags": "11011101000011110100001111110101011001101010001011111001111110011000000121112121222212212121211121221121211211122111211112222122112212222121112211111111111111111111", "positions_angstrom": [[8.946, 4.207, 10.594], [2.592, 7.909, 14.476], [5.738, 10.232, 6.331], [5.282, 3.77, 13.912], [2.517, 5.432, 13.044], [4.401, 0.428, 10.674], [6.43, 6.566, 7.56], [9.966, 6.369, 11.648], [1.25, 0.537, 7.445], [0.655, 1.933, 5.324], [3.642, 8.702, 6.77], [6.142, 5.999, 9.081], [5.15, 3.004, 12.54], [4.918, 6.509, 10.045], [10.051, 1.342, 9.115], [4.908, 9.302, 12.789], [0.728, 7.141, 7.961], [2.221, 1.694, 9.545], [9.621, 7.134, 5.414], [8.644, 1.46, 8.299], [10.139, 5.967, 7.718], [3.02, 0.403, 5.652], [2.77, 4.624, 11.589], [8.032, 0.789, 12.588], [6.936, 7.579, 13.638], [8.682, 1.863, 11.585], [0.482, 9.33, 11.438], [10.177, 4.796, 11.516], [0.461, 9.756, 5.219], [5.617, 7.792, 12.756], [0.999, 1.764, 8.481], [3.864, 5.456, 10.687], [2.16, 6.698, 7.308], [0.979, 7.426, 9.542], [6.392, 3.198, 11.446], [4.944, 6.432, 6.845], [1.363, 0.512, 5.828], [7.672, 2.418, 9.204], [1.192, 0.619, 13.486], [7.773, 0.113, 8.073], [3.238, 0.402, 9.572], [8.379, 9.39, 5.902], [10.234, 6.029, 14.592], [7.14, 9.61, 6.959], [4.124, 10.233, 6.709], [3.674, 7.267, 7.48], [4.924, 1.381, 12.926], [10.28, 2.947, 6.309], [1.574, 8.466, 10.623], [0.274, 9.95, 12.952], [2.888, 7.038, 13.167], [7.885, 2.975, 10.72], [1.251, 4.43, 11.017], [0.056, 8.493, 7.365], [9.87, 8.713, 5.912], [5.311, 0.146, 11.945], [6.88, 0.028, 11.673], [2.509, 7.729, 11.754], [3.642, 3.297, 11.897], [0.298, 8.656, 13.904], [9.124, 10.122, 12.878], [9.252, 5.818, 6.362], [8.962, 2.128, 6.847], [5.689, 7.375, 11.188], [9.654, 4.514, 14.483], [9.746, 4.379, 5.718], [3.961, 7.389, 9.075], [6.796, 8.162, 7.623], [7.65, 5.815, 6.767], [4.055, 0.388, 8.202], [0.745, 3.134, 7.624], [2.418, 9.549, 9.787], [5.572, 5.998, 21.944], [10.724, 6.425, 17.835], [5.427, -0.339, 17.876], [9.107, 4.911, 18.352], [5.571, 2.114, 23.417], [7.166, 7.636, 19.304], [3.821, 3.41, 23.047], [1.989, -0.188, 18.06], [2.072, 2.115, 23.419], [7.323, 8.661, 23.044], [10.822, -0.368, 21.658], [7.321, 2.161, 21.462], [3.95, 6.366, 18.075], [5.574, 7.366, 23.415], [5.571, 9.807, 23.469], [2.059, 1.028, 19.821], [3.82, 2.16, 21.462], [2.052, 5.108, 18.115], [3.822, 8.661, 23.044], [7.437, 1.452, 13.888], [7.319, 3.41, 23.047], [0.366, 2.401, 19.355], [7.207, 0.807, 17.557], [5.609, 3.459, 19.406], [3.822, -0.367, 21.655], [7.524, 3.572, 17.671], [9.07, 5.997, 21.945], [10.825, 7.411, 21.458], [1.89, 8.849, 19.594], [9.117, 1.071, 19.732], [10.822, 8.658, 23.046], [2.203, 3.556, 19.492], [3.823, 4.883, 21.658], [3.87, 3.87, 17.519], [5.635, 0.961, 19.72], [2.071, 5.997, 21.942], [0.741, 1.394, 17.662], [10.062, 3.194, 15.343], [5.512, 5.806, 16.057], [9.072, 7.366, 23.416], [9.071, 9.807, 23.474], [7.399, 2.147, 19.302], [1.89, -0.303, 15.998], [0.24, 9.063, 17.626], [10.823, 2.158, 21.465], [8.727, 9.582, 17.133], [10.641, 7.783, 19.347], [3.856, 2.381, 19.289], [10.822, 3.955, 17.924], [5.573, 0.747, 21.944], [3.823, 7.41, 21.46], [2.071, 4.556, 23.47], [5.571, 4.557, 23.471], [5.587, 5.0, 18.108], [2.072, 0.747, 21.946], [9.073, 2.116, 23.42], [5.464, 8.793, 19.517], [9.044, 3.55, 19.735], [9.068, 4.556, 23.473], [7.32, 4.883, 21.657], [2.009, 6.305, 19.776], [7.325, 7.411, 21.459], [2.071, 7.365, 23.414], [7.324, -0.365, 21.657], [2.073, 9.806, 23.472], [3.649, 7.764, 19.468], [10.821, 3.411, 23.049], [2.651, 2.267, 15.163], [5.73, 6.16, 19.799], [9.051, 6.307, 19.839], [9.074, 0.748, 21.948], [10.819, 4.883, 21.659], [7.462, 6.142, 17.779], [3.597, 4.18, 15.247], [2.334, 5.862, 16.16], [3.796, 0.989, 17.832], [6.83, 8.632, 17.418], [3.422, 0.286, 14.614], [9.132, 7.565, 13.172], [4.937, 9.776, 15.834], [4.504, 6.853, 13.441], [8.825, 8.78, 19.144], [8.098, 4.74, 14.999], [9.931, 4.061, 12.95], [0.712, 7.62, 15.849], [9.358, 0.542, 15.91], [7.376, 6.505, 15.731], [3.588, 8.909, 17.777], [0.754, 1.444, 15.598], [4.167, 7.587, 16.082], [7.983, 2.269, 15.786], [8.849, 8.027, 15.809]]}, "notes_on_the_results": {"known_limit": "Where our DFT code holds a lanthanide's 4f shell in the core, it uses pslibrary's PAW files with an added f projector. That projector was set by agreement with VASP, so a repeat in VASP isn't wholly independent. "}, "run_times": ["melt and quench of 2 cells with the learned potential PET-MAD, 64 runs (164 atoms): 1,965 to 4,419 s each on 4 vCPUs (AMD EPYC, Intel Xeon).", "r²SCAN relaxation in our DFT code, 128 runs (164 atoms): 109 to 863 s each on 16 vCPUs (AMD EPYC, Intel Xeon).", "HSE06 single point in our DFT code, 4 runs (164 atoms): 542 to 845 s each on 16 vCPUs (AMD EPYC, Intel Xeon)."]}